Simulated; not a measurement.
{"material": "amorphous SiO₂/largely crystalline HfO₂ with an oxide layer of 75% Mo and 25% Ta", "family": "dipole layers between amorphous silica and largely crystalline hafnia", "design": {"dopant": "Ta", "codopant": "Mo", "share": 75}, "added_cations_1e14_per_cm2": {"Mo": 5.44, "Ta": 1.81}, "method": "Learned potentials made this structure. NEP89 quenched the two films, and PET-MAD relaxed them, and then, with every mass set to 25 u, melted the middle of the stack at 5000 K, held it at 3200 K for 4.5 ps, cooled it to 1400 K in 9 ps and then to 100 K, and relaxed it. r²SCAN in our DFT code at 500 eV (PAW, Γ point, dipole correction) then relaxed it for up to 12 steps, towards 0.12 eV/Å. Atoms tagged 0 stayed where the potentials put them, and those tagged 2 moved as one body. The undoped stacks' and crystalline oxides' values were calculated beforehand in our DFT code, with the same PAW files. A threshold shift is the vacuum step of a blank, which is the same stack with a layer of HfO₂, less this stack's.", "check_against_measurements": {"summary": "This method missed its check against measured shifts twice. At first, against the stack with no layer, only three of La, Al, Y, Mg and Sc had the right sign, where four were asked. The blank was brought in after that, and Ti, Ta, Sr and three lanthanides were tried, the last with Y standing in for them in the melt. Differences between layers were then 0.32 V off (root mean square), where 0.25 was allowed and predicting no change gives 0.44. Against the blank, ten of the 11 shifts were too negative, and two of the three measured as positive weren't reproduced. The most negative shift was about twice the largest reported for it, and for the four new elements with negative measured shifts, differences were no better than predicting none. So the check supports a large change's direction, and not its size. Most measured doses are unknown, and two values are inferred from abstracts. The other elements, and the gap, thickness and energy, are unchecked.", "properties": {"threshold shift": {"bar": "missed, with differences between layers 0.32 V off, where 0.25 was allowed and predicting no change gives 0.44, and two of three measured positive shifts not reproduced", "least_change_taken_as_resolved": "0.75 V"}}}, "limits": "There is no silicon channel, gate metal or fixed charge, and the layer was put at the interface by hand. The potentials have no explicit long-range electrostatics. PET-MAD's energies favour large dipoles more than r²SCAN's do, so it probably exaggerates differences between layers. The slab's free faces can set its gap. The melt's height is fixed by an assumed volume for each oxide, which the added thickness mostly repeats.", "zero_of_the_shifts": "The blank only adds HfO₂ to HfO₂, which should shift nothing, yet its vacuum step lies 0.26 ± 0.05 V from that of the stack with no layer, for an unknown cause. So the zero of these shifts is unsure by about that much, and those from the blank were mostly more negative than the measured ones.", "cells": 127, "threshold_shift_V": {"mean": -0.42, "standard_error": 0.08}, "added_thickness_angstrom": {"mean": 4.198, "standard_error": 0.027}, "slab_gap_r2SCAN_plus_HSE06_opening_eV": {"mean": 3.098, "standard_error": 0.058}, "energy_per_cation_from_crystalline_oxide_eV": {"mean": -0.0, "standard_error": 0.029}, "single_cells_shifts_V": [-0.84, -0.95, 0.98, -0.14, -2.69, 0.45, -0.27, -0.86, 0.29, 0.55, -1.28, -0.49, 0.23, -0.68, -0.71, 0.2, -1.52, -0.69, -0.01, -0.38, -0.41, -0.63, -0.07, -0.04, -0.41, 0.45, -0.72, 0.34, -1.02, -1.97, -0.39, -0.34, -1.48, -0.07, 0.94, -2.79, -1.08, 0.77, 0.81, -1.05, -0.13, 1.14, -1.31, -1.51, -1.49, -0.44, 0.35, -0.26, 2.59, 0.38, -1.61, -1.11, -0.58, -0.37, 0.36, -0.13, -1.43, -0.44, -0.52, -1.81, 0.56, 0.01, -1.07, -1.26, -0.46, 0.19, -0.81, -1.24, -0.06, -0.35, 0.46, 0.37, -1.03, 0.77, -0.8, 1.05, -0.7, -1.26, -0.52, -2.17, 0.57, 0.2, 0.01, -0.25, 0.64, -0.26, -2.23, 0.82, -2.18, -0.16, 0.03, 1.1, 1.64, -0.75, -0.92, -0.75, -0.19, 0.41, -0.87, 0.01, -1.7, 0.89, 0.36, -0.21, -0.78, -0.65, -1.47, -0.53, -2.33, 0.12, -1.09, 0.33, -0.76, -0.15, -0.7, -0.96, -1.01, -0.85, -0.74, -1.06, 0.37, 0.44, -2.59, 0.13, 0.22, -1.02, 0.12], "report": "Means over 127 cells, each ± its standard error. Of its oxygens, 16% also bind Si and 44% Hf. Its depths have a standard deviation of 2.0 Å.\nTa: effective coordination number 5.1, with Ta–O bonds of 1.94 Å. Of its oxygens, 14% also bind Si and 55% Hf. Its depths have a standard deviation of 2.2 Å.\nAgainst the stack with no layer, Si–O–Si bridges change by +0.9 ± 0.2 a cell, and oxygens on just one Si by −1.7 ± 0.3. Against the blank, whose HfO₂ itself opens about two bridges, they change by +2.9 ± 0.2 and −5.8 ± 0.4.\nThickness added to the stack with no layer: +4.20 ± 0.03 Å. The melt was held 3.94 Å taller, by an assumed 54.3 Å³ for each added cation with its oxygen, so this thickness mostly repeats an input.\nGap of the whole slab: 3.10 ± 0.06 eV, against 5.09 in the blank. It is r²SCAN's mean of 2.07 eV, plus the 1.03 eV that HSE06 adds in 4 of the cells.\nIn r²SCAN the highest filled state lies 95% on O, with 50% in the two unmelted outer layers. In r²SCAN the lowest empty state lies 58% on Mo, 38% on O, with 0% in the two unmelted outer layers. A state's shares are as our DFT code divides it among the atoms, and another division would give other shares.\nEnergy to take in a cation from MoO₃ (space group 52, relaxed in r²SCAN in VASP) and Ta₂O₅ (space group 15, relaxed in r²SCAN in VASP): −0.00 ± 0.03 eV. It includes what the fast quench leaves in the glass.\nr²SCAN's root mean square force on the melted atoms was 0.22 eV/Å before it relaxed them. The largest force left in a cell has a median of 0.10 eV/Å, and is at most 2.51.", "run_times": ["melt and quench of 2 cells with the learned potential PET-MAD, 64 runs (175 atoms): 2,414 to 6,155 s each on 4 vCPUs (AMD EPYC, Intel Xeon).", "r²SCAN relaxation in our DFT code, 128 runs (175 atoms): 132 to 1,248 s each on 16 vCPUs (AMD EPYC, Intel Xeon).", "HSE06 single point in our DFT code, 4 runs (175 atoms): 655 to 1,782 s each on 16 vCPUs (AMD EPYC, Intel Xeon)."]}